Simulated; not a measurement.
{"formula": "Li3Sr2PaSe6", "space_group": "C2/m", "property": "band gap", "method": {"name": "HSE06, without phonons or spin–orbit coupling, but for the values that name the coupling", "program": "dft", "known_error": "In our three tests on gaps that end in an empty f level, HSE06 without spin–orbit coupling lay 0 to 1.1 eV above the measured optical gap."}, "notes": ["The change that spin–orbit coupling makes to the gap is from HSE06 made self-consistent with it.", "Coordinates of k are in the reciprocal axes of the conventional cell.", "The remaining notes are on the crystal's structure and ground state.", "Few compounds of Pa have been made, so a missing competing phase is likelier than usual."], "values": {"band_gap_eV": 2.75, "gap_type": "direct", "valence_top_at": "zone-boundary point k = (0, 1, 0.5)", "conduction_bottom_at": "zone-boundary point k = (0, 1, 0.5)", "least_direct_gap_eV": 2.75, "band_gap_with_spin_orbit_eV": 2.68, "least_direct_gap_with_spin_orbit_eV": 2.68}, "structure": {"cell": {"a": 7.309, "b": 12.975, "c": 6.817, "beta": 109.74}, "sites": [["Li", "2a", 0, 0, 0], ["Li", "4g", 0, 0.3631, 0], ["Sr", "4h", 0, 0.1706, 0.5], ["Pa", "2d", 0, 0.5, 0.5], ["Se", "4i", 0.2655, 0, 0.7475], ["Se", "8j", 0.2326, 0.3497, 0.7608]], "relaxed_in": "r²SCAN+rVV10", "starting_structure": "a calculated one from the Alexandria database"}, "ground_state": {"method": "r²SCAN+rVV10", "program": "dft", "energy_above_hull_meV_per_atom": 21, "band_gap_eV": 1.83, "band_gap_with_spin_orbit_eV": 1.73, "magnetic_order": "none"}, "run_times": {"this_property": ["HSE06 single point with band energies, 2 runs (12 atoms): 58 s (18 k-points, bands at 2 k-points) and 2.0 min (36 k-points, bands at 5 k-points) on 16 vCPUs (Intel Xeon).", "HSE06+SOC single point with band energies (12 atoms, 18 k-points, bands at 2 k-points): 3.5 min on 16 vCPUs (AMD EPYC).", "Together these used 1.7 vCPU-hours."]}}